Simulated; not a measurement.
{"formula": "La2WO6", "space_group": "P2_12_12_1", "property": "band gap under pressure", "method": {"name": "r²SCAN, from cells of slightly less and more volume with the shape and atoms relaxed, at 0 K", "program": "dft", "known_error": "In our tests of r²SCAN on nine mostly stiff crystals without moments, the gap's dE/d ln V was on average 1.0 eV from the measured one and its dE/dP 7 meV per GPa, though a soft crystal's error per GPa can be many times that."}, "notes": ["The slopes leave out spin–orbit coupling, which can change them.", "The remaining notes are on the crystal's structure and ground state.", "A crystal with this formula and space group has been made, but this one began from another, predicted structure, and needn't have the same arrangement of atoms.", "In a wide-gap oxide of Ti, V, Nb, Ta, Mo or W, the gap in r²SCAN is typically 0 to 15% below the measured edge of absorption, by our tests."], "caution": "Some of these results are doubtful; see the notes after them.", "structure": {"cell": {"a": 5.473, "b": 9.418, "c": 10.378}, "sites": [["La", "4a", 0.0276, 0.1051, 0.4583], ["La", "4a", 0.0241, 0.2202, 0.8657], ["W", "4a", 0.0413, 0.4963, 0.3555], ["O", "4a", 0.0647, 0.8527, 0.0211], ["O", "4a", 0.1727, 0.9513, 0.2771], ["O", "4a", 0.1803, 0.6343, 0.2455], ["O", "4a", 0.2041, 0.6359, 0.8245], ["O", "4a", 0.2151, 0.1099, 0.0606], ["O", "4a", 0.2526, 0.5884, 0.4897]], "relaxed_in": "r²SCAN", "starting_structure": "a calculated one from the Alexandria database"}, "values": {"gap_slope_with_pressure_meV_per_GPa": null, "gap_slope_with_log_volume_eV": null, "least_direct_gap_slope_with_log_volume_eV": 0.44, "hydrostatic_bulk_modulus_GPa": 119}, "ground_state": {"method": "r²SCAN", "program": "dft", "energy_above_hull_meV_per_atom": 0, "band_gap_eV": 3.77, "band_gap_with_spin_orbit_eV": 3.69, "magnetic_order": "none"}, "notes_on_the_results": {"notes": ["With 2% less and more volume (steps of 0.02 in ln V), and the shape and atoms relaxed, the pressure changes by +2.45 and −2.29 GPa, which is a bulk modulus of 119 GPa. Each 1% of volume changes a by 0.27%, b by 0.38% and c by 0.36%.", "The r²SCAN gap changes by −9 meV when squeezed and by −7 meV when stretched. Those make no single slope, as the bottom of the conduction bands moves to another k-point when stretched. The squeezed side alone gives a dE/d ln V of 0.46 eV and the stretched side −0.35, and neither counts as a result.", "The least direct gap changes by −9 meV when squeezed and by +8 meV when stretched, so its dE/d ln V is 0.44 eV and its dE/dP is −3.7 meV per GPa.", "A slope of under 1 eV in the volume is within the method's error, so even its sign is unsure."]}, "run_times": {"this_property": ["r²SCAN relaxation in a fixed cell, 6 runs (36 atoms, 72 k-points): from 44 s (3 steps) to 99 s (6 steps) on 16 vCPUs (AMD EPYC), summing to 7.1 min.", "r²SCAN single point with band energies, 3 runs (36 atoms, 24 k-points): from 17 s (bands at 15 k-points) to 55 s (bands at 65 k-points) on 16 vCPUs (AMD EPYC), summing to 93 s.", "Together these used 2.3 vCPU-hours."]}}